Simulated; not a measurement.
{"formula": "Zr5TiZn4", "space_group": "P4/mmm", "property": "Bader charges", "method": {"name": "r²SCAN, with Bader's analysis of the density", "program": "our DFT code", "known_error": "In our tests on over 100 crystals, our DFT code's and VASP's mean charges of an element differed by 0.01 e in the median, and by about 0.3 e at most, in perchlorates, where our DFT code's match a calculation with all the electrons."}, "notes": ["Sites are numbered by element in the order of the structure's list, and are given only where an element's atoms differ by 0.05 e or more.", "A Bader charge is not an oxidation state: in a salt it's usually smaller, and in an alloy it also counts how the atoms share the space.", "Our own script averages the atoms' charges, and gives any maximum of the density on a bond between two like atoms of a non-metal or metalloid to those atoms.", "Electrons between the atoms, as in an electride, count as an atom's unless the density has a maximum there."], "caution": "The crystal's structure or ground state is in some doubt; see the notes after the results.", "structure": {"cell": {"a": 3.341, "c": 16.922}, "sites": [["Zr", "1a", 0, 0, 0], ["Zr", "2g", 0, 0, 0.1957], ["Zr", "2g", 0, 0, 0.3936], ["Ti", "1d", 0.5, 0.5, 0.5], ["Zn", "2h", 0.5, 0.5, 0.0976], ["Zn", "2h", 0.5, 0.5, 0.2948]], "relaxed_in": "r²SCAN", "starting_structure": "a calculated one from the Alexandria database"}, "values": {"mean_charges_e": {"Zr": 0.86, "Ti": 0.17, "Zn": -1.12}, "charges_of_unlike_sites_e": {"Zr1": 1.08, "Zr2": 1.09, "Zr3": 0.52, "Zn1": -1.09, "Zn2": -1.14}, "mean_basin_volumes_Å3": {"Zr": 18.2, "Ti": 16.9, "Zn": 20.2}}, "ground_state": {"method": "r²SCAN", "program": "our DFT code", "energy_above_hull_meV_per_atom": 12, "magnetic_order": "antiferromagnetic"}, "notes_on_the_results": {"notes": ["The remaining notes are on the crystal's structure and ground state.", "Only some starts reach its moments, and DFT often gives such a metal moments that the real one lacks, so this one's may not be real."]}, "run_times": {"this_property": ["Our DFT code, r²SCAN single point with Bader charges (20 atoms, 256 k-points, spin-polarised): 40 s on 16 vCPUs (AMD EPYC)."]}}